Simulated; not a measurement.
{"formula": "BaAgAuF6", "space_group": "C2", "property": "Bader charges", "method": {"name": "r²SCAN, with Bader's analysis of the density", "program": "our DFT code", "known_error": "In our tests on over 100 crystals, our DFT code's and VASP's mean charges of an element differed by 0.01 e in the median, and by about 0.3 e at most, in perchlorates, where our DFT code's match a calculation with all the electrons."}, "notes": ["Sites are numbered by element in the order of the structure's list, and are given only where an element's atoms differ by 0.05 e or more.", "A Bader charge is not an oxidation state: in a salt it's usually smaller, and in an alloy it also counts how the atoms share the space.", "Our own script averages the atoms' charges, and gives any maximum of the density on a bond between two like atoms of a non-metal or metalloid to those atoms.", "The values leave out spin–orbit coupling.", "The remaining notes are on the crystal's structure and ground state.", "r²SCAN puts Cu's and Ag's filled d levels too high, so such a compound's gap is typically 1 to 2 eV too narrow, and can close."], "structure": {"cell": {"a": 8.049, "b": 5.783, "c": 7.74, "beta": 120.33}, "sites": [["Ag", "2a", 0, 0, 0], ["Ba", "2b", 0, 0.7014, 0.5], ["Au", "2a", 0, 0.5026, 0], ["F", "4c", 0.134, 0.9891, 0.3207], ["F", "4c", 0.1599, 0.5063, 0.8777], ["F", "4c", 0.2217, 0.5043, 0.2668]], "relaxed_in": "r²SCAN", "starting_structure": "a calculated one from the Alexandria database"}, "values": {"mean_charges_e": {"Ag": 0.78, "Ba": 1.77, "Au": 1.42, "F": -0.66}, "charges_of_unlike_sites_e": {"F1": -0.77, "F2": -0.61, "F3": -0.61}, "mean_basin_volumes_Å3": {"Ag": 18.5, "Ba": 25.1, "Au": 16.3, "F": 15.2}}, "ground_state": {"method": "r²SCAN", "program": "our DFT code", "energy_above_hull_meV_per_atom": 73, "magnetic_order": "none"}, "notes_on_the_results": {"notes": ["The basins leave out 3% of the cell, where the density is under 0.001 electrons per bohr³.", "The remaining notes are on the crystal's structure and ground state.", "The crystal's relaxation began in space group P1 with 9 atoms in the primitive cell, and ended within 0.03 Å of the higher symmetry of space group C2."]}, "run_times": {"this_property": ["Our DFT code, r²SCAN single point with Bader charges (9 atoms, 280 k-points): 12 s on 16 vCPUs (AMD EPYC)."]}}